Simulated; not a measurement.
{"case": "Al in place of Si at the interface of NiSi(212) on Si(001)", "method": "The results below are calculated by density functional theory, and not measured. Each follows the name of its functional. The learned potential PET-MAD relaxed 281 starting structures. From its lowest and displacements of the best, r²SCAN in our DFT code (PAW, 500 eV, Gaussian smearing of 0.1 eV) relaxed 28 to 0.02 eV/Å on a shifted 3×3 k-mesh, and gave the listed sites' values on 6×6. The slab has a dipole correction. Its two ends are held, at the distance that PET-MAD's relaxation or else the clean cell gave, unless r²SCAN's stress across it was over 0.3 GPa and so reset that. HSE06, also in our DFT code, ran on the whole cell at r²SCAN's structures. Its value is its difference from r²SCAN on 4×4, added to r²SCAN's. Taking that on 3×3 instead moves the energies and shifts that are given by up to 0.01 eV. For 5 of HSE06's sites our DFT code warned that a state with a gap or unpaired electrons might lie lower, which wasn't pursued. Band edges are the bulk crystal's in the same functional, placed in the cell by the potential at its atoms. For the lower density, only each region's lowest site, and any undistorted rival of a distorted one, were relaxed again by r²SCAN in a wider cell, with spin where they had it and values on 3×3. The meshes leave a change of under about 0.03 eV between the densities unresolved. A site has spin only where a moment is given. Nothing has spin–orbit coupling.", "check_against_measurements": "This method failed its check against measurements: r²SCAN missed 14 segregation and partition energies at silicides and germanides by 0.46 eV (root mean square), against 0.28 eV for guessing zero, though nearly all of those rest on one study each and about half weren't at equilibrium. Its shifts at the lowest site missed 22 measured changes in the effective barrier, mostly at unknown densities of dopant, by 0.26 eV, against 0.29 eV for guessing no change, and had the right sign for only 11 of the 15 that were 0.1 eV or more. No measurement tested the segregation energy from the semiconductor's interior, which site is lowest, the barriers themselves, or any value in HSE06 or at the lower density.", "numerical_checks": "In 24 cases at contacts, r²SCAN single points in VASP came within 0.08 eV of our DFT code's for one segregation energy each and any shift, and a finer k-mesh moved those by up to 0.04 eV. A longer search found no lower site for that energy but for a form of Se in Si that only a dense sheet can take. A slab thinner by a fifth moved four dopants' energies at one contact by up to 0.07 eV from the semiconductor's interior and 0.13 eV from the metal's.", "limits": "This is one ordered interface at 0 K, with one dopant atom in each cell. It has no steps, dislocations, vacancies, clusters or second phases, which can dominate a real sample, and nothing tests whether so much of the dopant would dissolve.", "interface": "Calculated figures here are r²SCAN's, unless another method is named. NiSi (MnP type, space group Pnma, with a = 5.11, b = 3.35 and c = 5.57 Å before straining) is laid with its (212) face on Si(001), and its [−1 0 1] direction along the semiconductor's [1 −1 0]. The semiconductor has r²SCAN's own lattice, and the contact is strained to fit it, by +2.0% along that direction and +0.2% across it, with a shear strain of 2.2%. That leaves it under a mean tension of 3.0 GPa, which a relaxed film lacks. That stress lowers a dopant's energy inside the contact by about 0.09 eV for each 5 Å³ that it adds, and does the opposite for one that shrinks the crystal. This orientation was picked because it fits a small cell, and needn't be the one in which a real film grows. The Si ends in a plane of 3 Si (a whole one has 4), with 1 bond between those atoms. The next plane has 1 Ni, and the one over it 4 Ni and 4 Si. At the interface, 1 Ni lies off the contact's own sites, and is counted with it. The bonds from the semiconductor to the contact, up to 1.2 times the sum of the covalent radii, are 10 Si–Ni of 2.25 to 2.44 Å and 2 Si–Si of 2.50 to 2.63 Å. The slab has 29 Å of the semiconductor under 17 Å of the contact. The contact's far face is held on the strained crystal's sites, and is bare. Hydrogen closes every bond of the semiconductor's far face. The learned potential PET-MAD searched over where each crystal ends and how the two lie, with single atoms of Ni and Si added or removed, and r²SCAN relaxed 10 of its lowest structures. The lowest of those was taken. Short anneals with that potential then found no lower arrangement of the same atoms. The search may have missed a lower structure, and kept only abrupt ones, so any mixing or further reaction of the two crystals is left out. The structure wasn't compared with a measured one.", "definitions": "The segregation energy is that of the cell with Al on the lowest site found at the interface, less that with it on the lowest found in one side's interior, both in place of Si. It is negative where the dopant prefers the interface, which reaches from about 3.4 Å under the boundary to 3.8 Å over it. The boundary is the height at which Si, below, meets NiSi. The energies in sites count from that lowest site at the interface. Every cell is neutral and has one dopant, so in an interior too the dopants form a sheet. Its carriers can pass to the other side, 1 to 2 nm away, so that reference isn't a bulk crystal's at a set Fermi level. The shift is the doped cell's barrier for electrons less the clean cell's, from the electrostatic potential at the deep atoms of each side, so that it includes any band bending in the first 1 to 2 nm. The barrier for holes changes by as much the other way. A barrier lies between the Fermi level and a band edge of bulk Si, and is negative where the Fermi level is in that band. Al was also tried in place of Ni or as an interstitial, with DFT only where the potential put that near the lowest. Sites that replace different atoms are compared at the chemical potentials that the crystals Si and NiSi set.", "warnings": ["In r²SCAN the fit leaves NiSi under a mean tension of 3.0 GPa, which can move a misfitting dopant's energy there by tenths of an eV from a relaxed film's.", "Some of these results are doubtful; see the notes after them."], "dopant_density_in_1e14_per_cm2": 1.69, "segregation_energy_eV": {"from the interior of Si": {"r2SCAN": -1.53, "HSE06": -1.71}, "from the interior of NiSi": {"r2SCAN": -0.26, "HSE06": -0.2}}, "electron_barrier_shift_eV": {"r2SCAN": 0.05, "HSE06": 0.06}, "lowest_site_at_the_interface": {"relaxed_in": "r2SCAN", "place": "the second atomic layer of NiSi", "sort": "in place of Si", "height_over_the_boundary_A": 1.3, "neighbours": "4 Ni at 2.43 to 2.47 Å and 4 Si at 2.62 to 2.70 Å", "replaces_atom": 101}, "partition_energy_eV": {"inside NiSi less inside Si": {"r2SCAN": -1.26, "HSE06": -1.51}}, "barriers_eV": {"r2SCAN": {"clean": {"for electrons": 0.57, "for holes": 0.21}, "doped": {"for electrons": 0.62, "for holes": 0.16}}, "HSE06": {"clean": {"for electrons": 0.75, "for holes": 0.4}, "doped": {"for electrons": 0.81, "for holes": 0.34}}}, "at_a_lower_density_in_r2SCAN": {"dopant_density_in_1e14_per_cm2": 0.56, "segregation_energy_eV": {"from the interior of Si": -1.52, "from the interior of NiSi": -0.27}, "electron_barrier_shift_eV": 0.02, "neighbours_at_the_interface": "4 Ni at 2.43 to 2.48 Å and 4 Si at 2.62 to 2.69 Å"}, "sites": [{"relaxed_in": "r2SCAN", "place": "the interior of Si", "sort": "in place of Si", "height_over_the_boundary_A": -13.6, "neighbours": "4 Si at 2.42 to 2.43 Å", "replaces_atom": 44, "counts_as_the_interface": false, "energy_eV": {"r2SCAN": 1.53, "HSE06": 1.71}, "raises_the_upper_ends_levels_against_the_lowers_by_eV": {"r2SCAN": -0.24}}, {"relaxed_in": "r2SCAN", "place": "the seventh atomic layer of Si", "sort": "in place of Si", "height_over_the_boundary_A": -8.2, "neighbours": "4 Si at 2.42 to 2.43 Å", "replaces_atom": 48, "counts_as_the_interface": false, "energy_eV": {"r2SCAN": 1.49}, "raises_the_upper_ends_levels_against_the_lowers_by_eV": {"r2SCAN": -0.2}}, {"relaxed_in": "r2SCAN", "place": "the third atomic layer of Si", "sort": "in place of Si", "height_over_the_boundary_A": -2.5, "neighbours": "4 Si at 2.44 to 2.47 Å", "replaces_atom": 79, "counts_as_the_interface": true, "energy_eV": {"r2SCAN": 0.99, "HSE06": 1.04}, "electron_barrier_shift_eV": {"r2SCAN": 0.23, "HSE06": 0.4}}, {"relaxed_in": "r2SCAN", "place": "the first atomic layer of Si", "sort": "in place of Si", "height_over_the_boundary_A": 0.3, "neighbours": "2 Ni at 2.34 to 2.38 Å and 1 Si at 2.42 Å", "replaces_atom": 95, "moved_off_that_site_A": 0.5, "counts_as_the_interface": true, "energy_eV": {"r2SCAN": 0.29}, "electron_barrier_shift_eV": {"r2SCAN": 0.0}}, {"relaxed_in": "r2SCAN", "place": "the second atomic layer of NiSi", "sort": "in place of Si", "height_over_the_boundary_A": 0.8, "neighbours": "4 Ni at 2.27 to 2.58 Å", "replaces_atom": 102, "counts_as_the_interface": true, "energy_eV": {"r2SCAN": 0.1}, "electron_barrier_shift_eV": {"r2SCAN": -0.03}}, {"relaxed_in": "r2SCAN", "place": "the second atomic layer of NiSi", "sort": "in place of Si", "height_over_the_boundary_A": 1.1, "neighbours": "6 Ni at 2.35 to 2.62 Å", "replaces_atom": 103, "counts_as_the_interface": true, "energy_eV": {"r2SCAN": 0.08}, "electron_barrier_shift_eV": {"r2SCAN": -0.06}}, {"relaxed_in": "r2SCAN", "place": "the second atomic layer of NiSi", "sort": "in place of Si", "height_over_the_boundary_A": 1.3, "neighbours": "4 Ni at 2.43 to 2.47 Å and 4 Si at 2.62 to 2.70 Å", "replaces_atom": 101, "counts_as_the_interface": true, "energy_eV": {"r2SCAN": 0.0, "HSE06": 0.0}, "electron_barrier_shift_eV": {"r2SCAN": 0.05, "HSE06": 0.06}}, {"relaxed_in": "r2SCAN", "place": "the third atomic layer of NiSi", "sort": "in place of Si", "height_over_the_boundary_A": 2.2, "neighbours": "5 Ni at 2.37 to 2.63 Å", "replaces_atom": 110, "counts_as_the_interface": true, "energy_eV": {"r2SCAN": 0.06, "HSE06": 0.01}, "electron_barrier_shift_eV": {"r2SCAN": 0.03, "HSE06": 0.05}}, {"relaxed_in": "r2SCAN", "place": "the interior of NiSi", "sort": "in place of Si", "height_over_the_boundary_A": 8.0, "neighbours": "6 Ni at 2.37 to 2.50 Å and 1 Si at 2.65 Å", "replaces_atom": 134, "counts_as_the_interface": false, "energy_eV": {"r2SCAN": 0.28}}, {"relaxed_in": "r2SCAN", "place": "the interior of NiSi", "sort": "in place of Si", "height_over_the_boundary_A": 10.0, "neighbours": "6 Ni at 2.39 to 2.47 Å and 1 Si at 2.71 Å", "replaces_atom": 141, "counts_as_the_interface": false, "energy_eV": {"r2SCAN": 0.26, "HSE06": 0.2}}], "change_in_an_electrons_potential_energy": {"about": "In r²SCAN, with the dopant on that lowest site: the median over the other atoms in slices of 4 Å, against the deep atoms of Si.", "height_over_the_boundary_A": [-29, -26, -22, -18, -14, -10, -5, -2, 2, 6, 10, 14, 16], "eV": [0.0, 0.0, 0.0, 0.0, 0.0, 0.0, 0.0, 0.0, 0.03, -0.03, -0.05, -0.05, -0.05]}, "structures": {"about": "Cartesian positions in Å, both relaxed in r²SCAN. The doped one has the lowest site at the interface, and began from PET-MAD's relaxed structure. Atoms count from 1.", "cell": [[-7.6993, 0.0, 0.0], [-3.8496, -7.6993, 0.0], [0.0, 0.0, 59.5363]], "boundary_z": 36.39, "held_atoms": [1, 2, 9, 10, 17, 18, 25, 26, 33, 34, 35, 36, 37, 38, 39, 40, 161, 164, 165, 166, 169, 170, 171, 172, 173, 174, 175, 176], "clean": ["Si -7.377 -7.694 7.873", "Si -7.724 -5.769 9.159", "Si -1.946 -1.920 10.518", "Si -5.757 -7.696 11.877", "Si -7.681 -3.847 13.237", "Si -7.682 -1.923 14.598", "Si -5.757 -5.773 15.958", "Si -5.755 -3.849 17.320", "Si -11.227 -7.695 7.873", "Si -3.875 -5.770 9.158", "Si -5.796 -1.920 10.518", "Si -9.607 -7.695 11.877", "Si -3.832 -3.847 13.237", "Si -3.833 -1.923 14.598", "Si -9.607 -5.773 15.959", "Si -9.605 -3.849 17.320", "Si -3.527 -3.844 7.874", "Si -3.876 -1.919 9.159", "Si -9.645 -5.771 10.518", "Si -9.607 -3.846 11.877", "Si -7.681 -7.697 13.238", "Si -7.682 -5.772 14.598", "Si -1.907 -1.924 15.959", "Si -5.755 -7.698 17.319", "Si -7.377 -3.844 7.873", "Si -7.725 -1.919 9.159", "Si -5.795 -5.770 10.518", "Si -5.757 -3.846 11.877", "Si -11.531 -7.697 13.238", "Si -3.833 -5.772 14.598", "Si -5.757 -1.924 15.959", "Si -9.605 -7.698 17.319", "H -5.904 -7.695 7.668", "H -7.946 -7.692 6.501", "H -9.753 -7.694 7.671", "H -4.094 -7.695 6.500", "H -4.093 -3.845 6.500", "H -2.054 -3.844 7.674", "H -5.904 -3.844 7.670", "H -7.947 -3.843 6.502", "Si -11.530 -7.699 18.680", "Si -3.829 -5.776 20.042", "Si -5.753 -1.924 21.401", "Si -9.601 -7.703 22.767", "Si -3.828 -3.851 24.120", "Si -3.823 -1.931 25.486", "Si -9.600 -5.771 26.834", "Si -9.601 -3.866 28.220", "Si -7.690 -7.689 29.552", "Si -7.680 -7.699 18.680", "Si -7.679 -5.776 20.042", "Si -1.903 -1.926 21.402", "Si -5.751 -7.702 22.764", "Si -7.676 -3.851 24.122", "Si -7.679 -1.932 25.491", "Si -5.747 -5.774 26.849", "Si -5.742 -3.851 28.215", "Si -11.513 -7.702 29.552", "Si -7.680 -3.850 18.682", "Si -7.678 -1.925 20.040", "Si -5.753 -5.776 21.403", "Si -5.752 -3.849 22.760", "Si -11.527 -7.705 24.128", "Si -3.828 -5.774 25.480", "Si -5.748 -1.931 26.844", "Si -9.601 -7.695 28.184", "Si -3.824 -3.864 29.592", "Si -3.830 -3.850 18.681", "Si -3.828 -1.925 20.041", "Si -9.603 -5.778 21.404", "Si -9.601 -3.852 22.761", "Si -7.674 -7.702 24.127", "Si -7.671 -5.774 25.483", "Si -1.904 -1.935 26.858", "Si -5.752 -7.701 28.208", "Si -7.667 -3.858 29.573", "Si -7.673 -5.781 30.939", "Si -1.893 -1.842 32.259", "Si -1.921 -0.033 33.807", "Si -7.725 -3.847 34.862", "Si -7.108 -1.966 36.238", "Si -3.838 -5.808 30.947", "Si -5.738 -1.946 32.276", "Si -5.728 -0.011 33.618", "Si -3.830 -3.608 34.994", "Si -3.823 -1.906 30.912", "Si -9.602 -5.762 32.290", "Si -1.951 -3.760 33.565", "Si -3.908 -0.290 35.123", "Si -8.212 -5.750 36.138", "Si -7.661 -1.921 30.914", "Si -5.762 -5.854 32.329", "Si -5.729 -3.911 33.626", "Si -11.432 -7.674 35.041", "Si -10.569 -6.046 36.576", "Ni -6.897 -5.367 38.033", "Ni -3.077 -3.878 37.142", "Ni -7.942 -7.591 37.491", "Ni -8.204 -1.398 38.311", "Si -5.873 -1.203 38.273", "Si -8.507 -3.631 37.724", "Si -5.280 -4.060 37.338", "Si -2.670 -1.709 37.620", "Ni -2.820 -0.669 39.616", "Ni -10.648 -6.893 38.771", "Ni -4.331 -2.768 39.102", "Ni -8.155 -4.220 39.983", "Si -5.847 -4.345 39.821", "Si -8.397 -6.486 39.433", "Si -5.206 -6.786 38.836", "Si -2.708 -4.663 39.238", "Ni -2.733 -3.526 41.203", "Ni -6.566 -2.107 40.350", "Ni -4.191 -5.724 40.759", "Ni -8.012 -7.115 41.625", "Si -5.729 -7.259 41.431", "Si -4.363 -1.663 41.088", "Si -1.151 -1.999 40.525", "Si -10.225 -7.557 40.921", "Ni -6.477 -4.987 41.985", "Ni -7.895 -0.906 42.393", "Si -8.768 -4.878 42.161", "Si -6.260 -2.751 42.542", "Ni -4.678 -2.037 36.473", "Ni -10.320 -6.427 42.876", "Ni -4.034 -2.349 43.256", "Si -1.755 -2.447 43.057", "Si -4.245 -4.582 42.702", "Ni -6.358 -1.612 44.496", "Ni -2.521 -0.196 43.626", "Ni -7.794 -3.798 44.019", "Ni -3.928 -5.229 44.879", "Si -9.342 -5.340 44.708", "Si -4.144 -7.473 44.362", "Si -4.798 -0.085 43.807", "Si -6.154 -5.657 44.156", "Ni -6.238 -4.529 46.114", "Ni -2.401 -3.083 45.249", "Ni -7.674 -6.712 45.652", "Ni -7.664 -0.444 46.541", "Si -5.388 -0.549 46.372", "Si -7.871 -2.681 45.988", "Si -4.686 -2.970 45.441", "Si -2.190 -0.852 45.811", "Ni -6.103 -7.425 47.774", "Ni -9.992 -5.993 46.878", "Ni -3.708 -1.890 47.295", "Ni -7.546 -3.368 48.157", "Si -5.256 -3.448 47.947", "Si -7.769 -5.586 47.597", "Si -4.566 -5.883 47.070", "Si -2.070 -3.748 47.424", "Ni -2.148 -2.631 49.382", "Ni -6.016 -1.234 48.583", "Ni -3.585 -4.796 48.889", "Ni -7.429 -6.209 49.739", "Si -5.136 -6.325 49.672", "Si -3.794 -0.761 49.282", "Si -0.596 -1.090 48.730", "Si -9.651 -6.663 49.068", "Ni -9.743 -5.500 51.006", "Ni -5.883 -4.088 50.078", "Ni -11.156 -7.694 50.548", "Ni -3.463 -1.415 51.402", "Si -1.179 -1.526 51.226", "Si -3.678 -3.651 50.865", "Si -8.166 -3.949 50.406", "Si -5.636 -1.890 50.810", "Ni -5.782 -0.709 52.641", "Ni -5.796 -6.973 51.775", "Ni -7.215 -2.888 52.171", "Ni -3.351 -4.323 53.036", "Si -8.767 -4.435 52.861", "Si -3.566 -6.560 52.499", "Si -8.080 -6.862 51.951", "Si -5.581 -4.737 52.312"], "doped": ["Si -7.377 -7.694 7.844", "Si -7.724 -5.769 9.130", "Si -1.946 -1.919 10.490", "Si -5.759 -7.694 11.850", "Si -7.684 -3.845 13.211", "Si -7.686 -1.920 14.573", "Si -5.762 -5.769 15.934", "Si -5.761 -3.845 17.297", "Si -11.227 -7.695 7.844", "Si -3.875 -5.770 9.129", "Si -5.796 -1.919 10.490", "Si -9.609 -7.694 11.850", "Si -3.834 -3.844 13.211", "Si -3.837 -1.920 14.573", "Si -9.611 -5.769 15.935", "Si -9.611 -3.845 17.297", "Si -3.527 -3.844 7.845", "Si -3.876 -1.919 9.130", "Si -9.645 -5.769 10.489", "Si -9.609 -3.844 11.850", "Si -7.684 -7.694 13.212", "Si -7.686 -5.769 14.573", "Si -1.912 -1.920 15.935", "Si -5.761 -7.694 17.295", "Si -7.377 -3.844 7.845", "Si -7.725 -1.919 9.130", "Si -5.795 -5.769 10.490", "Si -5.759 -3.844 11.850", "Si -11.533 -7.694 13.212", "Si -3.837 -5.769 14.573", "Si -5.762 -1.920 15.935", "Si -9.611 -7.694 17.296", "H -5.904 -7.695 7.640", "H -7.946 -7.692 6.472", "H -9.753 -7.694 7.642", "H -4.094 -7.695 6.471", "H -4.093 -3.845 6.472", "H -2.054 -3.844 7.645", "H -5.904 -3.844 7.641", "H -7.947 -3.843 6.473", "Si -11.536 -7.694 18.658", "Si -3.836 -5.770 20.020", "Si -5.761 -1.918 21.381", "Si -9.610 -7.696 22.748", "Si -3.837 -3.844 24.102", "Si -3.834 -1.922 25.468", "Si -9.612 -5.765 26.818", "Si -9.612 -3.859 28.202", "Si -7.702 -7.684 29.539", "Si -7.686 -7.694 18.658", "Si -7.686 -5.771 20.021", "Si -1.911 -1.920 21.381", "Si -5.760 -7.696 22.744", "Si -7.686 -3.844 24.104", "Si -7.690 -1.925 25.473", "Si -5.758 -5.766 26.832", "Si -5.752 -3.841 28.198", "Si -11.530 -7.694 29.539", "Si -7.686 -3.845 18.659", "Si -7.686 -1.919 20.019", "Si -5.761 -5.770 21.382", "Si -5.762 -3.843 22.741", "Si -11.537 -7.698 24.109", "Si -3.839 -5.767 25.463", "Si -5.759 -1.923 26.827", "Si -9.615 -7.688 28.171", "Si -3.834 -3.855 29.577", "Si -3.836 -3.845 18.659", "Si -3.836 -1.920 20.019", "Si -9.611 -5.772 21.383", "Si -9.611 -3.845 22.742", "Si -7.683 -7.695 24.108", "Si -7.682 -5.767 25.466", "Si -1.915 -1.928 26.840", "Si -5.765 -7.694 28.191", "Si -7.678 -3.849 29.554", "Si -7.684 -5.770 30.918", "Si -1.900 -1.836 32.258", "Si -1.919 -0.017 33.801", "Si -7.750 -3.835 34.855", "Si -7.129 -1.912 36.205", "Si -3.854 -5.798 30.935", "Si -5.752 -1.939 32.258", "Si -5.727 -0.003 33.591", "Si -3.855 -3.622 34.989", "Si -3.830 -1.899 30.903", "Si -9.611 -5.754 32.267", "Si -1.976 -3.763 33.557", "Si -3.917 -0.279 35.105", "Si -8.128 -5.772 36.125", "Si -7.676 -1.915 30.899", "Si -5.780 -5.842 32.319", "Si -5.752 -3.895 33.618", "Si -11.416 -7.623 35.024", "Si -10.502 -6.019 36.592", "Ni -6.871 -5.438 38.047", "Ni -3.179 -3.884 37.138", "Ni -8.005 -7.615 37.494", "Ni -8.249 -1.286 38.296", "Si -5.923 -1.219 38.259", "Al -8.478 -3.622 37.654", "Si -5.363 -4.040 37.337", "Si -2.700 -1.729 37.612", "Ni -2.824 -0.650 39.601", "Ni -10.624 -6.883 38.781", "Ni -4.367 -2.766 39.101", "Ni -8.161 -4.245 40.024", "Si -5.869 -4.361 39.814", "Si -8.401 -6.475 39.429", "Si -5.174 -6.769 38.846", "Si -2.704 -4.646 39.218", "Ni -2.734 -3.523 41.201", "Ni -6.580 -2.107 40.342", "Ni -4.180 -5.714 40.764", "Ni -7.999 -7.119 41.619", "Si -5.719 -7.258 41.430", "Si -4.361 -1.664 41.076", "Si -1.156 -2.005 40.482", "Si -10.224 -7.556 40.923", "Ni -6.467 -4.989 41.995", "Ni -7.895 -0.910 42.387", "Si -8.767 -4.882 42.166", "Si -6.263 -2.751 42.535", "Ni -4.719 -2.033 36.448", "Ni -10.319 -6.429 42.878", "Ni -4.035 -2.347 43.249", "Si -1.756 -2.445 43.047", "Si -4.241 -4.582 42.706", "Ni -6.356 -1.616 44.494", "Ni -2.516 -0.200 43.628", "Ni -7.793 -3.796 44.017", "Ni -3.923 -5.236 44.883", "Si -9.339 -5.341 44.707", "Si -4.141 -7.479 44.358", "Si -4.794 -0.086 43.801", "Si -6.148 -5.659 44.158", "Ni -6.237 -4.531 46.114", "Ni -2.400 -3.083 45.246", "Ni -7.671 -6.713 45.649", "Ni -7.660 -0.446 46.539", "Si -5.383 -0.551 46.368", "Si -7.870 -2.684 45.988", "Si -4.683 -2.976 45.437", "Si -2.188 -0.855 45.811", "Ni -6.102 -7.426 47.772", "Ni -9.988 -5.996 46.879", "Ni -3.707 -1.894 47.295", "Ni -7.546 -3.368 48.157", "Si -5.256 -3.450 47.946", "Si -7.766 -5.588 47.596", "Si -4.564 -5.884 47.071", "Si -2.070 -3.750 47.422", "Ni -2.147 -2.633 49.381", "Ni -6.015 -1.234 48.580", "Ni -3.586 -4.797 48.890", "Ni -7.429 -6.209 49.741", "Si -5.136 -6.326 49.672", "Si -3.791 -0.762 49.280", "Si -0.594 -1.091 48.728", "Si -9.647 -6.664 49.069", "Ni -9.743 -5.500 51.006", "Ni -5.884 -4.088 50.080", "Ni -11.156 -7.695 50.548", "Ni -3.463 -1.415 51.402", "Si -1.179 -1.526 51.226", "Si -3.678 -3.651 50.865", "Si -8.166 -3.949 50.405", "Si -5.637 -1.887 50.808", "Ni -5.782 -0.709 52.641", "Ni -5.796 -6.973 51.775", "Ni -7.215 -2.888 52.171", "Ni -3.351 -4.323 53.036", "Si -8.767 -4.435 52.861", "Si -3.566 -6.560 52.499", "Si -8.080 -6.862 51.951", "Si -5.581 -4.737 52.312"]}, "notes_on_the_results": {"warnings": ["In r²SCAN a site in the second atomic layer of NiSi is only 0.08 eV over the interface's lowest and gives a shift of −0.06 eV, so the shift hangs on which is taken.", "On some of the other sites r²SCAN's Fermi level reaches a band edge, which limits their shifts."]}, "run_times": ["r²SCAN relaxation in our DFT code, 30 runs (176 to 177 atoms): 235 to 499 s each on 16 vCPUs (AMD EPYC).", "search of the dopant's sites with the learned potential PET-MAD (176 atoms): 944 s on 16 vCPUs (AMD EPYC).", "r²SCAN single point in our DFT code, 28 runs (2 to 176 atoms): 3 to 868 s each on 16 vCPUs (AMD EPYC, Intel Xeon).", "HSE06 single point in our DFT code, 6 runs (176 atoms): 709 to 1,401 s each on 60 vCPUs (AMD EPYC, Intel Xeon).", "HSE06 single point in our DFT code, 6 runs (176 atoms): 383 to 539 s each on 32 vCPUs (AMD EPYC).", "run in our DFT code that needed a larger machine, 4 runs (528 atoms): 556 to 889 s each on 32 vCPUs (AMD EPYC).", "r²SCAN relaxation in our DFT code, 4 runs (528 atoms): 445 to 965 s each on 60 vCPUs (Intel Xeon).", "r²SCAN single point in our DFT code, 4 runs (528 atoms): 433 to 856 s each on 60 vCPUs (Intel Xeon).", "r²SCAN band edges of a bulk crystal in our DFT code, 2 runs (2 atoms): 5 s each on 16 vCPUs (AMD EPYC).", "HSE06 band edges of a bulk crystal in our DFT code (2 atoms): 7 s on 16 vCPUs (AMD EPYC)."]}